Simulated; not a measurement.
{"formula": "CeY2I6", "space_group": "C2/m", "property": "electric field gradients and quadrupole couplings", "method": {"name": "r²SCAN+rVV10", "program": "dft", "known_error": "In our tests on 74 crystals, none a known magnet or with a U, 83 quadrupole couplings lay typically 10% from the measured ones, but small ones can be far off, and in four salts with nearly degenerate d orbitals Fe's Mössbauer splittings were mostly 1.6 to 3 times too large."}, "notes": ["The gradients are for atoms at rest. Vzz is the tensor's principal value of largest size. A coupling is the size of eQVzz/h, for the isotope's tabulated quadrupole moment Q (Stone, IAEA, INDC(NDS)-0833, 2021). A site's number counts its element's sites in the structure's order.", "Spin–orbit coupling is left out, which can move the gradients at and beside Ce and I. In our tests it moved some heavy elements' by next to nothing, and Bi's in Bi₂Se₃ by over half.", "The gradients are those of the magnetic state, whose order, uneven filling of the orbitals or slight distortion can give a site a gradient or an asymmetry that the structure's symmetry forbids. Where it makes a site's atoms differ, the largest is given. An NQR line leaves out the hyperfine field of that order, which would split it.", "The remaining notes are on the crystal's structure and ground state.", "r²SCAN leaves the 4f electron of trivalent Ce at the Fermi level, which can make an insulator a metal. A partly filled 4f shell has several states in r²SCAN, and a calculation can end in one that is up to 0.1 eV per atom above the lowest.", "Beside the open 4f shell of trivalent Ce, Eu or Yb, the gap in r²SCAN+rVV10 usually opens at the 4f levels, and was 4 to 8 times too narrow in our tests on five oxides.", "With spin–orbit coupling a gap in r²SCAN+rVV10 is usually too narrow, so it needn't be nearer the real one than the gap without.", "r²SCAN+rVV10 can choose the wrong magnetic order, or give one to a crystal that really has none."], "caution": "Some of these results are doubtful; see the notes after them.", "structure": {"cell": {"a": 16.79, "b": 4.129, "c": 10.511, "beta": 111.85}, "sites": [["Ce", "2a", 0, 0, 0], ["Y", "4i", 0.352, 0, 0.6991], ["I", "4i", 0.0168, 0, 0.3205], ["I", "4i", 0.2973, 0, 0.3719], ["I", "4i", 0.3477, 0, 0.9841]], "relaxed_in": "r²SCAN+rVV10", "starting_structure": "a calculated one from the Alexandria database"}, "values": {"sites": {"Ce": {"Vzz_1e21_V_per_m2": null}, "Y": {"Vzz_1e21_V_per_m2": -1.55, "asymmetry": 0.67}, "I1": {"Vzz_1e21_V_per_m2": -7.91, "asymmetry": 0.99, "isotope": "127I", "quadrupole_coupling_size_MHz": 132, "highest_NQR_line_MHz": 34.8}, "I2": {"Vzz_1e21_V_per_m2": 6.77, "asymmetry": 0.24, "Vzz_axis": "at 45° to its shortest bond (to Y)", "isotope": "127I", "quadrupole_coupling_size_MHz": 113, "highest_NQR_line_MHz": 33.4}, "I3": {"Vzz_1e21_V_per_m2": 7.8, "asymmetry": 0.26, "Vzz_axis": "at 25° to its shortest bond (to Y)", "isotope": "127I", "quadrupole_coupling_size_MHz": 130, "highest_NQR_line_MHz": 38.5}}}, "ground_state": {"method": "r²SCAN+rVV10", "program": "dft", "energy_above_hull_meV_per_atom": 39, "magnetic_order": "antiferromagnetic"}, "notes_on_the_results": {"notes": ["In 10²¹ V/m², Vzz comes out as −8.55 (asymmetry 0.94) at Ce. That isn't given as a value, since the f shell may be partly filled, and this calculation can't be relied on for which of its orbitals are filled.", "By Löwdin's projections, I1's p orbital along the axis of Vzz holds 1.77 electrons, and the two across it 1.74 each on average; I2's p orbital along the axis of Vzz holds 1.74 electrons, and the two across it 1.78 each on average; I3's p orbital along the axis of Vzz holds 1.72 electrons, and the two across it 1.75 each on average. These counts move charge from anions to cations, so they compare only between sites with like neighbours, and to about 0.03 electron. In our tests an imbalance of under 0.2 electron followed the gradient poorly.", "Where the asymmetry is near 1, Vzz's sign and axis say little."]}, "run_times": {"this_property": ["r²SCAN+rVV10 single point with electric field gradients (18 atoms, 60 k-points, spin-polarised): 90 s on 16 vCPUs (AMD EPYC).", "r²SCAN+rVV10 single point (18 atoms, 60 k-points, spin-polarised): 2.2 min on 16 vCPUs (AMD EPYC).", "Together these used 59 vCPU-minutes."]}}